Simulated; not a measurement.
{"formula": "Zn3PCl3", "space_group": "Pm", "property": "Bader charges", "method": {"name": "r²SCAN+rVV10, with Bader's analysis of the density", "program": "our DFT code", "known_error": "In our tests on over 100 crystals, our DFT code's and VASP's mean charges of an element differed by 0.01 e in the median, and by about 0.3 e at most, in perchlorates, where our DFT code's match a calculation with all the electrons."}, "notes": ["Sites are numbered by element in the order of the structure's list, and are given only where an element's atoms differ by 0.05 e or more.", "A Bader charge is not an oxidation state: in a salt it's usually smaller, and in an alloy it also counts how the atoms share the space.", "Our own script averages the atoms' charges, and gives any maximum of the density on a bond between two like atoms of a non-metal or metalloid to those atoms.", "The remaining notes are on the crystal's structure and ground state.", "The gap in r²SCAN+rVV10 is typically 20 to 30% too narrow, by our tests."], "caution": "The crystal's structure or ground state is in some doubt; see the notes after the results.", "structure": {"cell": {"a": 6.364, "b": 3.927, "c": 6.586, "beta": 88.13}, "sites": [["Zn", "1a", 0, 0, 0], ["Zn", "1a", 0.5054, 0, 0.7334], ["Zn", "1b", 0.0517, 0.5, 0.5551], ["P", "1a", 0.155, 0, 0.6868], ["Cl", "1a", 0.6425, 0, 0.0517], ["Cl", "1b", 0.1031, 0.5, 0.1896], ["Cl", "1b", 0.6628, 0.5, 0.5694]], "relaxed_in": "r²SCAN+rVV10", "starting_structure": "a calculated one, made by putting other elements into a structure from the Materials Project or the Crystallography Open Database and relaxing it with the learned potential PET-OMat"}, "values": {"mean_charges_e": {"Zn": 0.91, "P": -0.87, "Cl": -0.63}, "charges_of_unlike_sites_e": {"Zn1": 0.95, "Zn2": 0.97, "Zn3": 0.82}, "mean_basin_volumes_Å3": {"Zn": 14.3, "P": 27.2, "Cl": 31.2}}, "ground_state": {"method": "r²SCAN+rVV10", "program": "our DFT code", "energy_above_hull_meV_per_atom": 3, "magnetic_order": "none"}, "notes_on_the_results": {"notes": ["The remaining notes are on the crystal's structure and ground state.", "Learned potentials relaxed some other structures of this formula and put them higher, and DFT didn't calculate them, so one may still be lower."]}, "run_times": {"this_property": ["Our DFT code, r²SCAN+rVV10 single point with Bader charges (7 atoms, 224 k-points): 51 s on 4 vCPUs (Intel Xeon)."]}}